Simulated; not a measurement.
{"material": "Ruddlesden–Popper Sr₄Ti₃O₁₀, as a (001) film at −2% biaxial strain", "wanted": "its permittivity, soft modes and gap, as a capacitor's dielectric", "series": ["Ruddlesden–Popper Sr₄Ti₃O₁₀, as a (001) film under biaxial strain: the strain changes", "Ruddlesden–Popper Srₙ₊₁TiₙO₃ₙ₊₁, as a (001) film at −2% biaxial strain: n changes", "Ruddlesden–Popper A₄Ti₃O₁₀, as a (001) film at −2% biaxial strain: A changes", "Ruddlesden–Popper Sr₄M₃O₁₀, as a (001) film at −2% biaxial strain: M changes"], "method": "Plane-wave PAW DFT in VASP 6.6.1 (a patched build, r10), at 0 K and without spin, in a neutral periodic cell, Sr₈Ti₆O₂₀. It has a cutoff of 600 eV, mostly the GW potentials, a correction for Pulay stress, and 16 k-points, moved a quarter of a step off Γ. The learned potential PET-MAD searched for distortions from 33 shaken starts, and PBEsol relaxed its lowest minimum. Each functional relaxed the atoms and the lattice itself, and went on downhill wherever a vibration at Γ was unstable, alone or with a strain, whose stiffness was taken from the learned potential. So only distortions with this cell's period were tried. The film is a bulk cell with no surfaces, which can stretch and shear out of its plane. Its strain is counted from the stress-free cell's lattice in the same functional, made tetragonal at its own volume, and is positive in tension. Force constants are by central differences: along all 99 directions in PBEsol, and along the soft and polar ones (18 in r²SCAN+rVV10 and 18 in the LDA) in the others, with PBEsol's between the rest. Optical permittivities and Born charges are by perturbation theory, which VASP doesn't have for meta-GGAs. So each permittivity that is labelled r²SCAN+rVV10 has that functional's structure and forces, but PBEsol's optical part and Born charges on that structure. For fields of 1 MV/cm, the atoms are relaxed at fixed strain under the field's forces on their zero-field Born charges, with the symmetry that the field leaves. Gaps are on a finer mesh through Γ. A hybrid's is for the r²SCAN+rVV10 structure, as PBEsol's gap there plus the hybrid's change from it on a coarse mesh. The dielectric-dependent hybrid is PBE0 with its share of exact exchange set to 1 over PBEsol's mean optical permittivity there.", "definitions": "Permittivities are relative and at fixed strain, for one domain with classical ions at 0 K, and have no part from moving walls, hopping defects or carriers. a, b and c are the conventional axes of the ideal Ruddlesden–Popper structure, as this cell deforms them. Where it shears them, values along a, b and c are along the three perpendicular directions that lie nearest to them. A mean is a third of the trace. A numerical range is for every force constant being 0.1 eV/Å² stiffer or softer, and a permittivity is given as over a value where a direction that carries a dipole is too flat to resolve. The permittivity between two fields is the change in electric displacement over the change in field, each applied to the relaxed cell. An axis's soft mode is the lowest transverse vibration that gives at least a tenth of the ions' permittivity along it, or else the one that gives most. Where several give about a tenth, a slight change in the forces can change which that is. Even with no strain, a film's plane can split equal vibrations, and so their share. A negative frequency is an imaginary one. A polar distortion is one that allows a polarisation which the ions on their ideal sites wouldn't, and may be only a dopant's off-centring. Shifts are from the nearest ideal sites, less the anions' mean shift. Their polarisation has no part from the electrons, and includes that of the atoms that move around a dopant or vacancy, which isn't ferroelectricity. Space groups hold within 0.012 Å, and coordinations are Hoppe's effective ones. A cell's framework is the bonds of the cations on Ti's sites, up to 1.3 times each one's mean length. The cell counts as its phase while it keeps most of the ideal framework's bonds, gains few others, and keeps roughly its shape, so it may be tilted, distorted, or rebuilt around a dopant.", "known_errors": ["Against measurements, where the first method is judged by marks that were set beforehand. In these checks alone, a cell with any polar distortion counts as having a 1/ε of 0, since none of the measured crystals is ferroelectric.", "1/ε of titanates and KTaO₃ at room temperature, in r²SCAN+rVV10, PBEsol and the LDA: 5 values are off by a mean 46%, 61% and 32%, or with signs −43%, −61% and −12% (mark 20%). That misses. Scored again afterwards, with each polar cell's own permittivity: 5 values are off by a mean 36%, 42% and 32%, or with signs −33%, −41% and −12%.", "1/ε of rutile, titanates and BaZrO₃ under 50 K, in r²SCAN+rVV10, PBEsol and the LDA: 6 values are off by a mean 32%, 49% and 31%, or with signs −27%, −49% and −2.7% (mark 20%). That misses.", "1/ε between undoped oxides or their axes, in r²SCAN+rVV10, PBEsol and the LDA: 20 changes are off by 23%, 24% and 26% of their mean size (mark 50%); the sign is right in 20, 20 and 20 of 20 (mark 80%). That passes. Scored again afterwards, with each polar cell's own permittivity: 20 changes are off by 24%, 26% and 26% of their mean size; the sign is right in 20, 19 and 20 of 20.", "Whether a crystal, alloy or strained film is ferroelectric when cold, in r²SCAN+rVV10, PBEsol and the LDA: it's right in 17, 15 and 17 of 19 (mark 80%). That passes.", "Anatase's soft mode under strain, with no measurement on strained rutile, in r²SCAN+rVV10, PBEsol and the LDA: 3 changes are off by 113%, 121% and 62% of their mean size (mark 50%); the sign is right in 3, 3 and 3 of 3 (mark 100%). That misses.", "SrTiO₃'s permittivity between ±1 MV/cm at room temperature, from a fit that is probably extrapolated, and which of two directions in rutile a field lowers more, in r²SCAN+rVV10, PBEsol and the LDA: 1 value is off by 39%, 54% and 17%, or with signs 39%, 54% and 17% (mark 30%); the sign is right in 1, 1 and 1 of 1 (mark 100%). That misses.", "Undoped oxides' soft modes at room temperature, in r²SCAN+rVV10, PBEsol and the LDA: 11 values are off by a mean 17%, 27% and 15%, or with signs −14%, −27% and −9% (mark 15%). That misses.", "Lattice constants from rutile to RuO₂, IrO₂ and SnO₂, in r²SCAN+rVV10, PBEsol and the LDA: 6 changes are off by 10%, 17% and 16% of their mean size (mark 20%); the sign is right in 6, 6 and 6 of 6 (mark 100%). That passes.", "Undoped oxides' lattice constants at room temperature, in r²SCAN+rVV10, PBEsol and the LDA: 12 values are off by a mean 0.2%, 0.3% and 1.2%, or with signs −0.2%, −0.3% and −1.2% (mark 0.5%). That passes.", "Undoped oxides' optical permittivity, which for the first method is PBEsol's on its structure, in r²SCAN+rVV10, PBEsol and the LDA: 7 values are off by a mean 15%, 16% and 15%, or with signs 15%, 16% and 15% (mark 10%). That misses.", "Undoped oxides' gaps, mostly optical ones, in HSE06, the dielectric-dependent hybrid, r²SCAN+rVV10, PBEsol and the LDA: 18 values are off by a mean 8%, 6%, 29%, 42% and 40%, or with signs −2.6%, 3.0%, −29%, −42% and −40% (mark 10%); 11 changes are off by 38%, 20%, 38%, 48% and 43% of their mean size (mark 50%); the sign is right in 10, 11, 10, 9 and 10 of 11 (mark 80%). That passes.", "A ferroelectric cell's permittivity is that of one frozen domain. So a dopant or strain that makes it more polar can lower it here, and yet raise it at room temperature, by bringing the Curie point nearer. No such permittivity has a check against measurements.", "A finer k-mesh moved a soft mode's force constant by up to 0.1 eV/Å² in rutile, anatase and SrTiO₃, which is about 3% of a permittivity of 100, and 30% of one of 1,000. Equivalent axes can differ by as much. Four cases were repeated whole on finer meshes, which moved their gaps by under 1%.", "In the first 63 repeats in Quantum ESPRESSO, with other potentials, PBEsol's 1/ε differed by a median 3%. Soft crystals differed more: KTaO₃'s permittivity was about 330 here and 2,500 there, and BaO's 109 and 75.", "The learned potential slightly favours polar forms. Of the first 135 cells that were searched again from another seed, two ended lower, by 1 and 4 meV per formula unit. "], "static_permittivity_normal_to_the_film": {"r²SCAN+rVV10": 51.0, "PBEsol": 54.4, "LDA": 45.7}, "static_permittivity_along_a_b_c": {"r²SCAN+rVV10": [79.7, 79.7, 51.0], "PBEsol": [95.9, 95.9, 54.4], "LDA": [74.0, 74.0, 45.7]}, "mean_static_permittivity": {"r²SCAN+rVV10": 70.1, "PBEsol": 82.1, "LDA": 64.5}, "optical_permittivity_along_a_b_c": {"PBEsol on the r²SCAN+rVV10 structure": [5.8, 5.8, 5.45], "PBEsol": [5.8, 5.8, 5.46], "LDA": [5.82, 5.82, 5.48]}, "normal to the film": {"static_permittivity's_numerical_range": {"r²SCAN+rVV10": [49.8, 52.3], "PBEsol": [53.0, 55.9], "LDA": [44.8, 46.7]}, "permittivity_between_fields_of_±1_MV_per_cm": {"r²SCAN+rVV10": 50.7, "PBEsol": 53.9, "LDA": 45.5}, "polarisation_gained_in_each_field_uC_per_cm2": {"r²SCAN+rVV10": [4.4, 4.4], "PBEsol": [4.68, 4.68], "LDA": [3.94, 3.94]}, "energy_stored_in_each_field_J_per_cm3": {"r²SCAN+rVV10": [2.19, 2.19], "PBEsol": [2.33, 2.33], "LDA": [1.96, 1.96]}}, "soft_mode_along_a_b_c_per_cm": {"r²SCAN+rVV10": [161, 161, 195], "PBEsol": [124, 124, 191], "LDA": [158, 158, 207]}, "its_share_of_the_ions'_permittivity": {"r²SCAN+rVV10": [0.24, 0.24, 0.42], "PBEsol": [0.16, 0.16, 0.42], "LDA": [0.22, 0.22, 0.3]}, "the_cell's_lowest_and_highest_optical_vibration_per_cm": {"PBEsol": [73, 855]}, "gap_eV": {"r²SCAN+rVV10": 2.47, "PBEsol": 2.09, "LDA": 2.12, "HSE06": 3.6, "dielectric-dependent hybrid": 3.65}, "dielectric-dependent_hybrid's_share_of_exact_exchange": 0.176, "space_group": {"r²SCAN+rVV10": "Cmce", "PBEsol": "Cmce", "LDA": "Cmce"}, "a_b_c_A": {"r²SCAN+rVV10": [3.815, 3.815, 28.521], "PBEsol": [3.809, 3.809, 28.484], "LDA": [3.772, 3.772, 28.247]}, "angles_deg": {"r²SCAN+rVV10": [90.0, 90.0, 90.0], "PBEsol": [90.0, 90.0, 90.0], "LDA": [90.0, 90.0, 90.0]}, "volume_per_formula_unit_A3": {"r²SCAN+rVV10": 207.6, "PBEsol": 206.61, "LDA": 200.95}, "mean_polar_shift_of_Ti_along_a_b_c_A": {"r²SCAN+rVV10": [0.0, 0.0, 0.0], "PBEsol": [0.0, 0.0, 0.0], "LDA": [0.0, 0.0, 0.0]}, "mean_angle_at_the_anions_that_join_octahedra_deg": {"r²SCAN+rVV10": 172.9, "PBEsol": 171.0, "LDA": 170.0}, "as_a_film": {"normal_along_a_b_c": [0.0, 0.0, 1.0], "mean_stress_in_the_plane_GPa": {"r²SCAN+rVV10": -6.6, "PBEsol": -6.1, "LDA": -6.5}, "energy_over_the_stress-free_cell_meV_per_formula_unit": {"r²SCAN+rVV10": 173.7, "PBEsol": 162.9, "LDA": 168.8}}, "what_explains_them_in_r²SCAN+rVV10": {"by_element": {"Sr": {"mean_bond_A": 2.674, "shortest_bond_A": 2.494, "coordination": 10.0, "largest_shift_A": 0.04, "mean_PBEsol_born_charge_along_a_b_c_e": [2.46, 2.46, 2.67]}, "Ti": {"mean_bond_A": 1.936, "shortest_bond_A": 1.911, "coordination": 5.9, "largest_shift_A": 0.04, "mean_PBEsol_born_charge_along_a_b_c_e": [7.31, 7.31, 5.92]}, "O": {"largest_shift_A": 0.25, "mean_PBEsol_born_charge_along_a_b_c_e": [-3.18, -3.18, -2.84]}}, "framework's_bonds": {"ideal": 36, "lost": 0, "new": 0}, "valence_edge": {"over_the_mean_potential_at_the_oxygen_cores_eV": 122.03, "elements'_shares": {"O": 0.97}}, "conduction_edge": {"over_the_mean_potential_at_the_oxygen_cores_eV": 124.5, "elements'_shares": {"Ti": 0.95}}}, "changes": {"from": "Ruddlesden–Popper Sr₄Ti₃O₁₀, as a (001) film at 0% biaxial strain", "1000 over the static permittivity normal to the film": {"r²SCAN+rVV10": -6.8, "PBEsol": -6.7, "LDA": -6.3, "methods_agree_on_the_sign": "yes"}, "1000 over the mean static permittivity": {"r²SCAN+rVV10": 8.9, "PBEsol": 10.2, "LDA": 8.7, "methods_agree_on_the_sign": "yes"}, "the permittivity between fields of ±1 MV/cm normal to the film": {"r²SCAN+rVV10": 12.9, "PBEsol": 14.1, "LDA": 10.0, "methods_agree_on_the_sign": "yes"}, "the gap, in eV": {"r²SCAN+rVV10": 0.2, "PBEsol": 0.21, "LDA": 0.24, "HSE06": 0.2, "dielectric-dependent hybrid": 0.2, "methods_agree_on_the_sign": "yes"}}, "r²SCAN+rVV10_structure": {"cell_A": [[3.815, 3.815, 0.0], [3.815, -3.815, 0.0], [-1.908, -1.908, -14.26]], "fractional_positions": {"Sr": "0.2034 0.5000 0.4069; 0.0692 0.5000 0.1384; 0.7034 0.0000 0.4069; 0.2966 0.0000 0.5931; 0.5692 0.0000 0.1384; 0.4308 0.0000 0.8616; 0.7966 0.5000 0.5931; 0.9308 0.5000 0.8616", "Ti": "0.3602 0.5000 0.7203; 0.1398 0.0000 0.2797; 0.8602 0.0000 0.7203; 0.0000 0.0000 0.0000; 0.6398 0.5000 0.2797; 0.5000 0.5000 0.0000", "O": "0.1256 0.2355 0.7223; 0.0967 0.7355 0.7223; 0.2909 0.5000 0.5818; 0.4306 0.5000 0.8613; 0.4033 0.2355 0.2777; 0.6256 0.2645 0.7223; 0.2091 0.0000 0.4182; 0.7909 0.0000 0.5818; 0.0694 0.0000 0.1387; 0.9306 0.0000 0.8613; 0.2177 0.2823 0.0000; 0.3744 0.7355 0.2777; 0.5967 0.7645 0.7223; 0.2823 0.7823 0.0000; 0.8744 0.7645 0.2777; 0.9033 0.2645 0.2777; 0.7091 0.5000 0.4182; 0.5694 0.5000 0.1387; 0.7823 0.7177 0.0000; 0.7177 0.2177 0.0000"}}, "run_times": ["a search with the learned potential PET-MAD, 2 runs (34 atoms): 131 to 142 s each on 16 vCPUs (AMD EPYC, Intel Xeon).", "PBEsol relaxation in VASP, 5 runs (34 atoms): 396 to 883 s each on 32 vCPUs (AMD EPYC).", "PBEsol forces on displaced atoms in VASP, 6 runs (34 atoms): 913 to 2,276 s each on 32 vCPUs (AMD EPYC, Intel Xeon).", "r²SCAN+rVV10 relaxation in VASP, 3 runs (34 atoms): 1,259 to 2,195 s each on 32 vCPUs (AMD EPYC, Intel Xeon).", "PBEsol permittivity and Born charges by perturbation theory in VASP, 3 runs (34 atoms): 1,434 to 3,519 s each on 32 vCPUs (AMD EPYC, Intel Xeon).", "r²SCAN+rVV10 forces on displaced atoms in VASP, 10 runs (34 atoms): 529 to 1,164 s each on 32 vCPUs (AMD EPYC, Intel Xeon).", "r²SCAN+rVV10 relaxation under constant forces in VASP, 3 runs (34 atoms): 1,224 to 2,086 s each on 32 vCPUs (AMD EPYC, Intel Xeon).", "r²SCAN+rVV10 levels on a fine mesh in VASP (34 atoms): 354 s on 32 vCPUs (Intel Xeon).", "PBEsol relaxation under constant forces in VASP (34 atoms): 519 s on 32 vCPUs (AMD EPYC).", "PBEsol levels on a fine mesh in VASP, 3 runs (34 atoms): 257 to 314 s each on 32 vCPUs (AMD EPYC).", "LDA relaxation in VASP, 2 runs (34 atoms): 530 to 623 s each on 32 vCPUs (AMD EPYC).", "LDA forces on displaced atoms in VASP, 5 runs (34 atoms): 234 to 1,421 s each on 32 vCPUs (AMD EPYC, Intel Xeon).", "LDA permittivity and Born charges by perturbation theory in VASP (34 atoms): 1,364 s on 32 vCPUs (AMD EPYC).", "LDA relaxation under constant forces in VASP (34 atoms): 543 s on 32 vCPUs (AMD EPYC).", "LDA levels on a fine mesh in VASP (34 atoms): 124 s on 32 vCPUs (Intel Xeon).", "HSE06 single point in VASP, 2 runs (34 atoms): 1,166 to 1,611 s each on 32 vCPUs (AMD EPYC).", "dielectric-dependent hybrid single point in VASP (34 atoms): 1,053 s on 32 vCPUs (AMD EPYC)."]}